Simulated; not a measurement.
{"formula": "K2NaAgF4", "space_group": "P2/m", "property": "relaxed structure and formation energy", "method": {"name": "r²SCAN", "program": "dft", "known_error": "On oxides and halides in our tests, it missed measured formation enthalpies by 0.07 eV per atom and volumes by 1% on average. Its competing phases and elements may have used any of our builds. Put on one zero, their energies agreed within 0.13 meV per atom in nine of ten, but about one magnetic run in fifty ended in another state."}, "notes": ["A learned potential took the relaxation's first steps, and DFT finished it. No distortion of lower symmetry was looked for, except any that an order of spins or orbitals brings, so the crystal may be unstable against one.", "The hull is built from a list of measured and predicted phases of these elements, in the same method. Most of those were relaxed by a learned potential and then loosely by DFT, which in a few left the potential's cell as it was.", "In our tests the cohesive energies of 22 transition metals missed by 0.4 eV per atom on average, and a compound carries its elements' errors in proportion.", "A label such as K1 counts that element's sites, in the structure's order.", "The formation energy is relative to bcc K, bcc Na, fcc Ag and F₂ molecules.", "Our list of phases has no other structure of this formula, so none was compared.", "r²SCAN puts Cu's and Ag's filled d levels too high, so such a compound's gap is typically 1 to 2 eV too narrow, and can close."], "values": {"formation_energy_eV_per_atom": -2.458, "energy_above_hull_meV_per_atom": 41, "cohesive_energy_eV_per_atom": 3.6, "band_gap_eV": 3.04, "gap_is_direct": false, "least_direct_gap_eV": 3.14, "density_g_per_cm3": 3.7, "volume_Å3_per_atom": 15.97, "magnetic_order": "none", "dimensions_of_bonding": 3, "is_polar": false, "nearest_neighbours_Å": {"Na–F": 2.37, "Ag–F": 2.47, "K–F": 2.57}, "neighbours": {"K1": "6 F at 2.57 Å [KF₆ octahedron, angles 85 to 95°]", "K2": "6 F (4 at 2.64 and 2 at 2.66 Å) [KF₆ octahedron, angles 85 to 95°]", "Na": "6 F (2 at 2.37 and 4 at 2.41 Å) [NaF₆ octahedron, angles 85 to 95°]", "Ag": "6 F (2 at 2.47 and 4 at 2.48 Å) [AgF₆ octahedron, angles 83 to 97°]", "F1": "2 Na at 2.41 Å, 1 Ag at 2.47 Å and 3 K (1 at 2.57 and 2 at 2.64 Å)", "F2": "1 Na at 2.37 Å, 2 Ag at 2.48 Å and 3 K (2 at 2.57 and 1 at 2.66 Å)"}, "shortest_distances_of_other_pairs_Å": {"K–Na": 3.54, "K–Ag": 3.54, "K–K": 3.56, "Na–Na": 3.56, "Ag–Ag": 3.56, "Na–Ag": 3.58}, "lowest_mixture_of_other_formulas": [{"formula": "KF", "space_group": "Fm-3m", "share_of_atoms": 0.35, "formation_energy_eV_per_atom": -2.929, "structure_is_from": "the Materials Project"}, {"formula": "NaF", "space_group": "Fm-3m", "share_of_atoms": 0.25, "formation_energy_eV_per_atom": -2.951, "structure_is_from": "the Materials Project"}, {"formula": "KAg4F4", "space_group": "I4/m", "share_of_atoms": 0.225, "formation_energy_eV_per_atom": -1.479, "structure_is_from": "our own calculations"}, {"formula": "K2AgF4", "space_group": "P2_1/c", "share_of_atoms": 0.175, "formation_energy_eV_per_atom": -2.307, "structure_is_from": "the Materials Project"}], "energy_above_that_mixture_meV_per_atom": 41}, "structure": {"cell": {"a": 6.116, "b": 3.564, "c": 6.205, "beta": 109.18}, "sites": [["K", "1a", 0, 0, 0], ["K", "1f", 0, 0.5, 0.5], ["Na", "1e", 0.5, 0.5, 0], ["Ag", "1g", 0.5, 0, 0.5], ["F", "2m", 0.2786, 0, 0.768], ["F", "2n", 0.2735, 0.5, 0.2443]], "relaxed_in": "r²SCAN", "before_relaxation": {"source": "a calculated one from the Alexandria database", "space_group": "P2/m", "cell": {"a": 6.216, "b": 3.672, "c": 6.273, "beta": 108.31}, "sites": [["K", "1a", 0, 0, 0], ["K", "1f", 0, 0.5, 0.5], ["Na", "1e", 0.5, 0.5, 0], ["Ag", "1g", 0.5, 0, 0.5], ["F", "2m", 0.2785, 0, 0.7613], ["F", "2n", 0.2677, 0.5, 0.2385]]}}, "notes_on_the_results": {"notes": ["Through its 6 F, Na shares edges with 2 Na and 4 Ag. Through its 6 F, Ag shares edges with 4 Na and 2 Ag. That count leaves out K.", "No moments survive from a start with parallel spins.", "The band gap is indirect, from the zone-boundary point k = (0, 0.5, 0.5) to Γ. The least direct gap lies at Γ. Here k is in the reciprocal axes of the conventional cell."]}, "run_times": {"relaxation_and_ground_state": ["The learned potential PET-MAD, first guess at the structure, which DFT may not use (8 atoms): 11 s on 4 vCPUs (AMD EPYC).", "r²SCAN single point, 2 runs (8 atoms): 12 s (80 k-points, spin-polarised) and 13 s (288 k-points) on 4 vCPUs (Intel Xeon).", "r²SCAN relaxation (8 atoms, 80 k-points, 4 steps): 9 s on 4 vCPUs (Intel Xeon).", "r²SCAN single point with band energies, 2 runs (8 atoms, 80 k-points): 10 s (bands at 40 k-points) and 17 s (bands at 138 k-points) on 4 vCPUs (Intel Xeon).", "Together these used 4.8 vCPU-minutes."]}}